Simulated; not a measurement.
{"formula": "Lu0.375Gd0.625TaO4", "space_group": "P2/c", "property": "random alloy", "of": {"alloy": "Lu1-xGdxTaO4", "x": 0.625}, "method": {"name": "r²SCAN on a special quasirandom cell of 96 atoms, at 0 K and without the entropy of mixing; the gap is HSE06's without spin–orbit coupling, from that cell's highest filled level to its lowest empty one", "program": "The DFT code, and icet 4.0 for the arrangement"}, "notes": ["The gap is that of one small arrangement, whose outermost levels may lie on a few atoms, so it can differ in a larger cell.", "In our tests two codes' mixing energies differed by up to 1.3 meV per atom, which here would be 0.03 eV in the interaction parameter.", "r²SCAN can choose the wrong magnetic order for an end member, or give one to a crystal that really has none.", "The distances are means over each shared site's 8 nearest atoms.", "The formation energy is relative to ferromagnetic hcp Gd, hcp Lu (ferromagnetic in r²SCAN, unlike the real metal; the moments lower that metal by about 25 meV per Lu atom), bcc Ta and O₂ molecules."], "structure": {"cell": {"a": 5.123, "b": 5.48, "c": 5.311, "beta": 96.46}, "sites": [[{"Lu": 0.375, "Gd": 0.625}, "2e", 0, 0.233, 0.25], ["Ta", "2f", 0.5, 0.6934, 0.25], ["O", "4g", 0.2513, 0.0858, 0.6007], ["O", "4g", 0.2695, 0.4355, -0.0056]], "relaxed_in": "r²SCAN", "starting_structure": "one between the relaxed LuTaO4 and GdTaO4, both begun in the structure of LuTaO4, which is a calculated one from the Materials Project"}, "values": {"band_gap_eV": 5.7, "mixing_energy_meV_per_atom": 2.9, "interaction_parameter_eV_per_shared_site": 0.075, "formation_energy_eV_per_atom": -3.514, "net_spin_moment_μB_per_atom": 0.0, "mean_sizes_of_spin_moments_in_atomic_spheres_μB": {"Gd": 6.87}, "density_g_per_cm3": 9.16, "volume_Å3_per_atom": 12.35, "volume_above_vegards_law_percent": 0.0, "mean_nearest_neighbour_distances_Å": {"Lu–O": 2.35, "Gd–O": 2.4}}, "ground_state": {"method": "r²SCAN", "program": "dft", "energy_above_hull_meV_per_atom": 3}, "notes_on_the_results": {"notes": ["The cell's spins were started in the antiferromagnetic order that was found for GdTaO4. No other start was tried, so a lower state may exist, and a real alloy's spins may be disordered. The mixing energy is taken from each end member's own lowest state, which for LuTaO4 has no moments.", "The search for the arrangement kept half of the Gd atoms on the sites of each direction of spin, as a random alloy has them on average. The cell is partly ordered, since its pairs' correlations miss a random alloy's by up to 0.56, so its mixing energy may differ from a random alloy's.", "The structure is the supercell's average, in LuTaO4's symmetry, and the atoms lie up to 0.07 Å from its sites. A learned potential took the relaxation's first steps, and DFT finished it."], "on_the_method": {"known_error": "In our tests on 35 oxides of early transition metals to which it gave over 4 eV, HSE06's gap was always wider than the measured one, mostly an edge of absorption, by 1.0 eV on average."}}, "run_times": {"this_property": ["r²SCAN single point, 3 runs (12 atoms): from 7 s (48 k-points) to 14 s (280 k-points) on 4 vCPUs (Intel Xeon), summing to 33 s.", "r²SCAN single point (96 atoms, 48 k-points, spin-polarised): 7.7 min on 16 vCPUs (Intel Xeon).", "r²SCAN relaxation (12 atoms, 72 k-points, 7 steps): 12 s on 4 vCPUs (Intel Xeon 6975P-C).", "r²SCAN relaxation (96 atoms, 12 k-points, spin-polarised, 6 steps): 6.3 min on 16 vCPUs (Intel Xeon).", "r²SCAN single point with band energies, 4 runs (12 atoms, 72 k-points): from 8 s (bands at 30 k-points) to 22 s (bands at 148 k-points) on 4 vCPUs, summing to 59 s.", "r²SCAN single point with band energies, 4 runs (96 atoms, 48 k-points, spin-polarised): from 9.9 min (bands at 22 k-points) to 39 min (bands at 37 k-points) on 16 vCPUs (Intel Xeon), summing to 78 min.", "r²SCAN+SOC single point with band energies (12 atoms, 48 k-points, bands at 16 k-points): 20 s on 4 vCPUs (Intel Xeon 6975P-C).", "r²SCAN+SOC single point with band energies (12 atoms, 48 k-points, with a search for the band edges over many further k-points): 11 s on 16 vCPUs (Intel Xeon).", "The learned potential PET-OMat, first guess at the structure, which DFT may not use (12 atoms): 11 s on 4 vCPUs (Intel Xeon).", "r²SCAN single point, 13 runs (spin-polarised): from 8 s (12 atoms, 36 k-points, light settings) to 17 s (12 atoms, 60 k-points) on 4 vCPUs (AMD EPYC), summing to 2.7 min.", "r²SCAN single point, 6 runs (spin-polarised): from 8 s (24 atoms, 20 k-points, light settings) to 19 s (12 atoms, 280 k-points) on 16 vCPUs (AMD EPYC), summing to 67 s.", "r²SCAN relaxation (12 atoms, 60 k-points, spin-polarised, 6 steps): 11 s on 16 vCPUs (AMD EPYC).", "r²SCAN single point with band energies, 3 runs (12 atoms, 280 k-points, spin-polarised): from 16 s (bands at 15 k-points) to 26 s (bands at 148 k-points) on 16 vCPUs (AMD EPYC), summing to 59 s.", "The learned potential PET-OMat, relaxations of the shaken end members, with the choice of their supercell (96 atoms): 56 s on 4 vCPUs (Intel Xeon).", "icet and the learned potential PET-OMat, search for a special quasirandom structure, and its relaxation to start DFT from, 2 runs (96 atoms): 81 s to 2.0 min each on 4 vCPUs.", "HSE06 single point with band energies (96 atoms, 8 k-points, bands at 2 k-points, spin-polarised): 19 min on 32 vCPUs (Intel Xeon).", "Together these used 36 vCPU-hours.", "Of these, the runs added for a random alloy's supercell (methods run: r²SCAN, a learned potential, HSE06) used 36 vCPU-hours.", "A calculation may also rest on runs that weren't added for it.", "Its runs, timed or not, include those on its pure end members."]}}